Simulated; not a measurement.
{"formula": "Ti4CuInC2", "space_group": "P-6m2", "property": "orbital make-up of the electronic states", "method": {"name": "r²SCAN, with Löwdin's projections of the states", "program": "our DFT code", "known_error": "In our tests on 61 crystals, our DFT code and VASP agreed within 0.05 eV on a centre and 1 point on a share nine times in ten, but another choice of orbitals often changes a share by 10 to 60% of itself, and typically moves a centre by 0.1 eV, or by 0.3 for an early metal's d and 0.7 for a metal's p."}, "notes": ["Our DFT code projects the states on free atoms' orbitals, made orthogonal by Löwdin's method, and our own script averages over energy, so counts and shares are approximate.", "A shell's centre is the mean energy of the middle 80% of its filled states, over all its element's atoms, and its marks are the means around their 10% and 90% points. Its count includes its share of the bonds, so a formally empty shell has one too.", "Energies are from the Fermi level, and states are counted down to −12 eV, or −17 for Ti 3d, In 5s, In 5p and C 2p. A shell may have gaps between its marks, so its centre is a mean and needn't be a level. Weight in a distant band can pull a mark far out, and the centre too.", "Densities of states are of both spins, and are converged to about 5%, except beside narrow peaks and in dips. Those at the Fermi level are averaged over about 0.1 eV, so beside a steep edge they take in its tail.", "The rest of the states lies in shells that aren't named, such as most elements' outer s, or in no orbital, as between the atoms. Most metals' empty p shells aren't projected on, so their neighbours' counts and shares take in part of that weight.", "These states are calculated without spin–orbit coupling, which would split In 5p."], "caution": "The crystal's structure or ground state is in some doubt; see the notes after the results.", "structure": {"cell": {"a": 3.081, "c": 13.594}, "sites": [["Ti", "2g", 0, 0, 0.3208], ["Ti", "2h", "1/3", "2/3", 0.1519], ["Cu", "1a", 0, 0, 0], ["In", "1d", "1/3", "2/3", 0.5], ["C", "2i", "2/3", "1/3", 0.2386]], "relaxed_in": "r²SCAN", "starting_structure": "a calculated one from the Open Quantum Materials Database"}, "values": {"filled_shells": {"Ti 3d": {"electrons_per_atom": 2.8, "centre_eV": -2.3, "lower_mark_eV": -6.2, "upper_mark_eV": -0.4}, "Cu 3d": {"electrons_per_atom": 9.7, "centre_eV": -3.09, "lower_mark_eV": -3.7, "upper_mark_eV": -2.4}, "In 5s": {"electrons_per_atom": 1.2, "centre_eV": -5.55, "lower_mark_eV": -8.8, "upper_mark_eV": -1.9}, "In 5p": {"electrons_per_atom": 2.4, "centre_eV": -2.99, "lower_mark_eV": null, "upper_mark_eV": -0.9}, "C 2p": {"electrons_per_atom": 3.4, "centre_eV": -3.52, "lower_mark_eV": -5.0, "upper_mark_eV": -2.5}}, "states_at_the_fermi_level_per_eV_per_atom": 0.5, "mean_states_per_eV_per_atom_in_ranges_from_the_fermi_level": {"−1.5 to 0 eV": 0.59, "−0.3 to 0 eV": 0.56, "0 to 0.3 eV": 0.66, "0 to 1.5 eV": 0.59}, "shares_at_the_fermi_level_percent": {"Ti 3d": 73, "In 5p": 4, "Cu 3d": 3, "C 2p": 3, "In 5s": 1, "the rest": 16}, "states_at_the_fermi_level_per_eV_per_atom_of_its_element": {"Ti 3d": 0.73, "Cu 3d": 0.13, "In 5s": 0.032, "In 5p": 0.15, "C 2p": 0.061}}, "ground_state": {"method": "r²SCAN", "program": "our DFT code", "energy_above_hull_meV_per_atom": 90, "magnetic_order": "ferromagnetic", "kind_of_order_is_decided_in_this_method": false}, "notes_on_the_results": {"notes": ["Part of In 5p lies far down, among the s bands, which pull its lower mark down to −7.4 eV, so that isn't given as a value.", "Within 1.5 eV of the Fermi level the density of states, per eV and atom and averaged over about 0.1 eV, is highest (0.80) at −1.10 eV. Within 1.5 eV of the Fermi level it is lowest (0.40) at +0.70 eV.", "The remaining notes are on the crystal's structure and ground state.", "The magnetic order is undecided, since a rougher run with opposed spins, which are slight within the atomic spheres, ended near or below parallel spins and wasn't followed up. DFT often gives a metal weak moments that the real one lacks, so this one's may not be real."]}, "run_times": {"this_property": ["Our DFT code, r²SCAN single point with density of states (8 atoms, 507 k-points, 2,880-point k-mesh for the density of states, spin-polarised): 52 s on 16 vCPUs (Intel Xeon)."]}}